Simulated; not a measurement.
{"film": "amorphous In–Ga–Zn oxide (In:Ga:Zn = 4:2:3)", "defect": "an oxygen vacancy", "method": "Plane-wave PAW DFT in VASP 6.6.1, with the potentials In_d, Ga_d_GW, Zn, O and H, at 450 eV, in a periodic amorphous cell of about 72 metal atoms, made self-consistent at the one k-point (¼, ¼, ¼). Each run begins with a rough one in PBEsol, which in a charged cell gives a BRMIX warning, as it starts from neutral atoms. Every run is a single point at a structure that r²SCAN relaxed in our DFT code, in a cell that a learned potential had quenched. A defect's structure is a minimum from a search about one site. It needn't be the lowest there, nor its charge the stable one. The cell has one defect for about 100 O, and a uniform background cancels any charge. Its O are matched to the perfect film's by the least movement, which also names any vacant site, and a distance from the defect is from the nearest of that site and its H. r²SCAN and LAK are meta-GGAs, and HSE06 is a screened hybrid. A quadrupole coupling, as NMR sees it, is C_Q = eQV_zz/h, where V_zz is the largest principal value in size of the electric field gradient at the nucleus, with the atoms at rest and no spin. η is that tensor's asymmetry, from 0 to 1, and near 1 the sign of C_Q means little. Q is 2.85783 for ²H, −25.58 for ¹⁷O, 772 for ¹¹⁵In, 107 for ⁷¹Ga and 122 for ⁶⁷Zn, in mb (Pyykkö, Mol. Phys. 116, 1328, 2018), the last good to 8%. The cores are frozen, so their polarisation is left out. The atoms described are any H, any hydroxyl's O, the nearest metal to any H on metal and, where electrons are trapped, the nearby metal or pair of metals whose spheres gain most s electrons in r²SCAN. Beside an H, those must also match the metals that hold the electrons in our DFT code. If that leaves no O or no metal, the most changed one is added, which is that within 4 Å whose 1s level the defect moves most, up or down. In, Ga and Zn count as bonded to O within 2.65, 2.35 and 2.5 Å, and to H within 2.45, 2.2 and 2.25, and H to O within 1.3.", "film's_making": "The film is modelled by 6 cubic, periodic and stoichiometric cells of 168 atoms, with no surface and no hydrogen of their own. A learned potential cooled each from a melt, at 10 K/ps from 1,900 to 700 K, at no pressure. 2 more of this film's cells were dropped for beginning to crystallise. r²SCAN relaxed the cells to zero pressure, though a cube keeps a shear stress of about 1 GPa, and aged them: it put a vacancy (neutral, and +2) or a proton at each O, or a hydride beside each metal atom, relaxed, undid that and relaxed again, and kept any form that was over 0.04 eV lower with no O–O or metal–metal bond. A wider search can still find lower ones. A sputtered or ALD film isn't made so, and its structure may differ.", "known_errors": "Against PySCF's r²SCAN with all electrons in 11 small molecules, the gradients at In, Ga and Zn were on average 10 to 12% too small with the usual potentials, and 2 to 4% with semicore ones, which free the next s and p shells. With either they were about 4% too small at O, and 3% too large at H. In four cells of amorphous InGaZnO₄, semicore potentials raised In's by 10%, Ga's by 9% and Zn's by 4%. No value here is corrected for that. In five defects' cells with the usual potentials, a cutoff of 600 eV or four k-points moved an element's in r²SCAN by under 1% on average. No larger cell was tried, and no second code has repeated a film.", "lab_check": "Against seven measured couplings of Zn, Ga and O in crystalline oxides and hydroxides, r²SCAN's median miss was 20%, which misses our bar of 15%, LAK's 20% and HSE06's 18%. r²SCAN's were 20 to 26% too small at three Ga, 43% at the one Zn, and up to 17% too large at three O. With semicore potentials, which we tried afterwards, its median miss was 18%. We found none at In or H, or in a film.", "series": "Quadrupole couplings: oxygen vacancies in amorphous In–Ga–Zn oxide (In:Ga:Zn = 4:2:3)", "cell": {"name": "cell 1, site 121", "atoms_with_no_defect": "In32 Ga16 Zn24 O96", "side_Å": 12.83, "film's_density_g/cm³": 6.04}, "charge": "+2", "metals_about_the_vacant_site_in_the_perfect_film": "InGaZn", "atoms_within_4_Å_of_the_defect_or_described_below,_by_their_numbers_in_this_cell,_xyz_in_Å": "the vacant site: 0.00 0.00 0.00; O 125: 0.83 -0.05 1.46; Zn 69: 1.79 0.82 -0.28; Ga 46: -0.79 0.49 2.28; In 17: 0.87 -2.15 0.99; O 78: -2.06 -0.47 -1.44; O 73: -1.26 -2.58 0.86; O 115: -2.43 -0.18 1.75; O 113: 2.83 -0.87 -0.76; Zn 71: -2.81 -1.42 0.16; O 130: 0.66 -3.01 -0.88; O 104: -0.28 2.93 -1.53; O 134: -0.85 2.31 2.23; O 100: 2.32 2.13 1.07; O 143: 2.46 1.32 -2.05; Ga 37: 2.43 0.84 2.50; In 3: -1.14 -1.11 -3.22; O 138: 1.12 -1.13 -3.31; In 9: -1.58 3.33 0.12; O 156: -3.21 1.84 -0.02; Ga 33: -3.22 0.94 -1.66; Ga 36: -1.20 -3.47 -0.76; Zn 54: 1.38 0.87 -3.63", "nuclei": [{"nucleus": "¹⁷O of atom 125", "is": "the most changed O within 4 Å", "neighbours_(and_how_many_O_each_metal_has)": "Ga at 1.89 Å (4 O), Ga at 2.11 Å (5 O), In at 2.16 Å (5 O), Zn at 2.17 Å (4 O)", "from_the_defect_Å": 1.68, "in_the_perfect_film": "Ga at 1.89 Å (4 O), Ga at 1.92 Å (5 O), In at 2.29 Å (5 O), In at 2.30 Å (6 O)", "moved_from_there_Å": 1.06, "in_the_perfect_film_in_r²SCAN": {"C_Q_MHz": 3.27, "η": 0.54}, "C_Q_MHz": {"r²SCAN": 2.76, "LAK": 2.58, "HSE06": 2.91}, "η": {"r²SCAN": 0.51, "LAK": 0.49, "HSE06": 0.51}}, {"nucleus": "⁶⁷Zn of atom 69", "is": "the most changed metal within 4 Å", "neighbours": "O at 1.95, 1.96, 2.04 and 2.17 Å; nearest metal Zn at 2.84 Å", "from_the_defect_Å": 1.99, "in_the_perfect_film": "O at 1.89, 1.95, 2.06 and 2.19 Å; nearest metal Zn at 2.76 Å", "moved_from_there_Å": 0.89, "in_the_perfect_film_in_r²SCAN": {"C_Q_MHz": -26.2, "η": 0.53}, "C_Q_MHz": {"r²SCAN": 33.3, "LAK": 33.9, "HSE06": 33.7}, "η": {"r²SCAN": 0.52, "LAK": 0.52, "HSE06": 0.55}}], "other_atoms_within_4_Å": {"columns": "the atom (and its neighbours), its distance from the defect in Å, C_Q in MHz in the perfect film in r²SCAN, the same here in r²SCAN, LAK and HSE06, and η here in r²SCAN", "rows": ["Ga 46 (4 O) 2.46 -17.9 19.0 19.1 19.6 0.50", "In 17 (5 O, was 6 O) 2.52 183 200 197 209 0.57", "O 78 (InGaZn) 2.55 6.65 5.40 5.00 5.65 0.41", "O 73 (InGaZn2) 3.00 -2.00 -2.22 -2.12 -2.32 0.49", "O 115 (InGa2Zn) 3.00 2.96 -3.14 -3.03 -3.23 0.07", "O 113 (InGa2Zn, was InGa2) 3.06 -2.95 2.15 2.06 2.19 0.47", "Zn 71 (5 O) 3.15 -10.0 7.8 8.0 7.5 0.40", "O 130 (In2Ga) 3.21 4.26 4.39 3.97 4.70 0.28", "O 104 (InZn2, was InZn3) 3.32 -2.25 3.72 -3.57 3.82 0.97", "O 134 (InGaZn2) 3.32 4.19 3.50 3.38 3.61 0.59", "O 100 (InGaZn) 3.33 4.29 3.29 3.04 3.48 0.21", "O 143 (GaZn3) 3.46 4.33 3.12 3.01 3.18 0.97", "Ga 37 (5 O) 3.59 4.6 19.5 19.7 20.3 0.62", "In 3 (6 O) 3.59 -224 -203 -200 -215 0.73", "O 138 (In3Zn) 3.67 -1.84 1.24 1.29 1.21 0.82", "In 9 (6 O) 3.69 -121 222 219 235 0.62", "O 156 (In2Ga2, was In2Ga) 3.70 2.15 2.43 2.33 2.46 0.65", "Ga 33 (4 O) 3.74 12.7 -11.0 -10.9 -11.5 0.66", "Ga 36 (5 O) 3.75 -18.2 -17.2 -17.3 -17.9 0.57", "Zn 54 (4 O, was 5 O) 3.98 17.9 31.0 31.7 31.2 0.26"]}, "run_times": ["r²SCAN ground state, with core levels and field gradients, in VASP, 2 runs (167 to 168 atoms): 425 to 526 s each on 16 vCPUs (Intel Xeon).", "LAK ground state, with core levels and field gradients, in VASP (167 atoms): 1,046 s on 16 vCPUs (AMD EPYC).", "HSE06 ground state, with core levels and field gradients, in VASP (167 atoms): 4,135 s on 16 vCPUs (AMD EPYC)."]}